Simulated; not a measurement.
{"formula": "RbCd2InCl6", "space_group": "C2/c", "property": "electric field gradients and quadrupole couplings", "method": {"name": "r²SCAN+rVV10", "program": "dft", "known_error": "In our tests on 74 crystals, 83 quadrupole couplings of various elements lay typically 10% from the measured ones, and within 25% four times in five, though small ones can be far off."}, "notes": ["The gradients are for atoms at rest. Vzz is the tensor's principal value of largest size. A coupling is the size of eQVzz/h, for the isotope's tabulated quadrupole moment Q (Stone, IAEA, INDC(NDS)-0833, 2021). A site's number counts its element's sites in the structure's order.", "Spin–orbit coupling is left out, which can move the gradients at and beside In. In our tests it moved some heavy elements' by next to nothing, and Bi's in Bi₂Se₃ by over half.", "The remaining notes are on the crystal's structure and ground state.", "The gap of a halide in r²SCAN+rVV10 is typically 25 to 35% too narrow, by our tests."], "caution": "Some of these results are doubtful; see the notes after them.", "structure": {"cell": {"a": 14.677, "b": 11.117, "c": 7.126, "beta": 96.3}, "sites": [["Rb", "4e", 0, 0.1627, 0.25], ["Cd", "8f", 0.2363, 0.1111, 0.6723], ["In", "4e", 0, 0.5493, 0.25], ["Cl", "8f", 0.1314, 0.3641, 0.0835], ["Cl", "8f", 0.1509, 0.3063, 0.5811], ["Cl", "8f", 0.1436, 0.0338, -0.0452]], "relaxed_in": "r²SCAN+rVV10", "starting_structure": "a calculated one from the Alexandria database"}, "values": {"sites": {"Rb": {"Vzz_1e21_V_per_m2": 2.01, "asymmetry": 0.5, "isotope": "87Rb", "quadrupole_coupling_size_MHz": 6.5, "highest_NQR_line_MHz": 3.38}, "Cd": {"Vzz_1e21_V_per_m2": -8.62, "asymmetry": 0.64}, "In": {"Vzz_1e21_V_per_m2": -2.28, "asymmetry": 0.42, "isotope": "115In", "quadrupole_coupling_size_MHz": 42.5, "highest_NQR_line_MHz": 6.99}, "Cl1": {"Vzz_1e21_V_per_m2": 11.4, "asymmetry": 0.15, "Vzz_axis": "towards a neighbouring Cd", "isotope": "35Cl", "quadrupole_coupling_size_MHz": 22.5, "highest_NQR_line_MHz": 11.3}, "Cl2": {"Vzz_1e21_V_per_m2": -7.75, "asymmetry": 0.65, "Vzz_axis": "at 90° to its shortest bond (to Cd)", "isotope": "35Cl", "quadrupole_coupling_size_MHz": 15.3, "highest_NQR_line_MHz": 8.17}, "Cl3": {"Vzz_1e21_V_per_m2": 9.11, "asymmetry": 0.9, "Vzz_axis": "at 15° to its shortest bond (to Cd)", "isotope": "35Cl", "quadrupole_coupling_size_MHz": 18.0, "highest_NQR_line_MHz": 10.1}}}, "ground_state": {"method": "r²SCAN+rVV10", "program": "dft", "energy_above_hull_meV_per_atom": 78, "magnetic_order": "none"}, "notes_on_the_results": {"notes": ["By Löwdin's projections, Cl1's p orbital along the axis of Vzz holds 1.76 electrons, and the two across it 1.92 each on average; Cl2's p orbital along the axis of Vzz holds 1.96 electrons, and the two across it 1.85 each on average; Cl3's p orbital along the axis of Vzz holds 1.82 electrons, and the two across it 1.94 each on average. These counts move charge from anions to cations, so they compare only between sites with like neighbours, and to about 0.03 electron. In our tests an imbalance of under 0.2 electron followed the gradient poorly.", "Where the asymmetry is near 1, Vzz's sign and axis say little.", "The remaining notes are on the crystal's structure and ground state.", "The crystal's relaxation moved far from the starting structure."]}, "run_times": {"this_property": ["r²SCAN+rVV10 single point with electric field gradients (20 atoms, 64 k-points): 19 s on 16 vCPUs (Intel Xeon).", "r²SCAN+rVV10 single point (20 atoms, 64 k-points): 25 s on 16 vCPUs (Intel Xeon).", "Together these used 12 vCPU-minutes."]}}